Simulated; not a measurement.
{"material": "P6₃/mmc Ti₂InN(0001) on Fm-3m Au(111)", "family": "joints between two conductors", "design": {"substrate": "Au", "film": "Ti2InN", "fit": 1}, "method": "One abrupt interface between two stoichiometric slabs in vacuum, at 0 K, with the film strained to the substrate. Indices are on the axes of each space group's standard setting. Each crystal was relaxed beforehand in r²SCAN+rVV10 in VASP. The learned potential PET-MAD ranked its faces and endings, and with D3 chose the arrangement, and but for magnetic metals and some other magnets set the film's thinning and inner displacements and each slab's far face, which DFT holds as they are. r²SCAN+rVV10 in our DFT code (PAW, 480 eV, dipole correction) relaxed up to 6 Å on each side of the interface, and the same atoms of each slab alone, for up to three pairs of endings. The values are those of the pair with the highest work of separation less the cost of its two cuts, which is the potential's less what the bare slabs gain in DFT.", "check_against_measurements": {"summary": "The works were compared with published values for 30 pairs. The 6 pairs of solid elements, whose values rest on estimated surface energies, were 0.27 J/m² off (root mean square), but the 24 of a metal on a carbide, nitride or boride, mostly measured as liquid drops and then raised by 28% (the median by which the solid metals' calculated surface energies exceed their liquids' measured surface tensions), were 1.3 J/m² too high on average, and their differences hardly beat predicting none (1.15 against 1.26 J/m²). The work functions of 41 faces, nearly all of elements, were 0.31 eV off, and 0.11 eV too low on average. Works between other compounds, and the distance, are unchecked. About a fifth of the library was added after this comparison: most of its magnets, ordered alloys and semimetals, every crystal of over 24 atoms, and those with Pr, Nd or a noble gas.", "properties": {"work of separation": {"bar": "missed, with an error in a change of 1.18 J/m², against a bar of 0.45 and 1.44 for predicting no change", "least_change_taken_as_resolved": "1.45 J/m²"}, "contact potential": {"bar": "missed, with an error in a change of 0.41 eV, against a bar of 0.30 and 0.82 for predicting no change", "least_change_taken_as_resolved": "0.45 eV"}}}, "warnings": ["Nothing tests how far the two crystals would react in time, or whether this interface could be grown. Other faces, endings or oxygen contents can give very different values."], "caution": "Some of these results are doubtful; see the notes after them.", "substrate": {"formula": "Au", "space_group": "Fm-3m", "lattice_lengths_A": [4.112, 4.112, 4.112], "face": "(111)", "cells_in_the_ending": 1, "outer_planes_before_relaxing": "Au, Au at 2.4 Å", "bare_work_function_eV": 5.24}, "film": {"formula": "Ti2InN", "space_group": "P6_3/mmc", "lattice_lengths_A": [3.065, 3.065, 13.999], "face": "(0001)", "cells_in_the_ending": 1, "outer_planes_before_relaxing": "Ti, N at 1.1 Å, Ti at 2.2 Å", "on_the_relaxed_bare_face": "each element's outermost atom lies at a depth of 0.0 Å for Ti, 1.1 Å for N and 4.6 Å for In", "note": "The lattice lengths are the unstrained crystal's, and the bare levels the strained film's.", "bare_work_function_eV": 4.83}, "fit": "12 cells of Ti₂InN(0001) on 13 of Au(111), with [1-100] along [3-41], in 95.2 Å² and 161 atoms; the film is strained by −1.3% and −1.3% in the plane and +0.9% along its normal", "values": {"work_of_separation_J_per_m2": 4.24, "shortest_distance_across_A": 2.6, "contact_potential_eV": -0.41}, "standard_errors": {}, "definitions": {"work_of_separation_J_per_m2": "The energy to part the interface into two relaxed slabs, with the film still strained.", "shortest_distance_across_A": "The shortest distance between an atom of the substrate and one of the film.", "contact_potential_eV": "The film's work function less the substrate's, on the bare faces that join."}, "search": ["the learned potential PET-MAD, with D3's dispersion, relaxed 32 placings of 2 pairs of endings, and has a work of separation of 4.47 J/m² for this one", "Ti₂InN ends, before relaxing and in one cell of its face, in Ti, N at 1.1 Å, Ti at 2.2 Å"], "other_endings": [], "bonding": "shortest distance across 2.60 Å (Ti–Au, the film's atom first); contacts within 1.17 times their covalent radii and 0.7 Å of both atoms' shortest: Ti–Au 37.8 per nm² at 2.60–3.29 Å", "structure": {"cell_A": [[-2.907, 10.071, 0.0], [-7.268, -7.554, 0.0], [0.0, 0.0, 38.4]], "symbols": "Au Au Au Au Au Au Au Au Au Au Au Au Au Au Au Au Au Au Au Au Au Au Au Au Au Au Au Au Au Au Au Au Au Au Au Au Au Au Au Au Au Au Au Au Au Au Au Au Au Au Au Au Au Au Au Au Au Au Au Au Au Au Au Au Au In Ti N Ti In Ti N Ti In Ti N Ti In Ti N Ti In Ti N Ti In Ti N Ti In Ti N Ti In Ti N Ti In Ti N Ti In Ti N Ti In Ti N Ti In Ti N Ti In Ti N Ti In Ti N Ti In Ti N Ti In Ti N Ti In Ti N Ti In Ti N Ti In Ti N Ti In Ti N Ti In Ti N Ti In Ti N Ti In Ti N Ti In Ti N Ti", "substrate_atoms": 65, "positions_from_the_learned_potential_A": [[-5.81, -3.36, 7.41], [-5.81, -5.04, 9.83], [-4.36, -4.2, 12.21], [-5.86, -3.37, 14.65], [-6.16, -4.8, 17.17], [-7.27, -0.84, 7.41], [-7.27, -2.52, 9.83], [-5.81, -1.68, 12.21], [-7.28, -0.87, 14.6], [-8.18, -2.6, 17.2], [-8.72, 1.68, 7.41], [-8.72, -0.0, 9.83], [-7.27, 0.84, 12.21], [-8.68, 1.71, 14.61], [-8.03, 0.5, 17.08], [-4.36, -0.84, 7.41], [-4.36, -2.52, 9.83], [-2.91, -1.68, 12.21], [-4.35, -0.84, 14.65], [-4.21, -2.87, 16.98], [-5.81, 1.68, 7.41], [-5.81, -0.0, 9.83], [-4.36, 0.84, 12.21], [-5.84, 1.68, 14.64], [-5.93, -1.01, 17.08], [-7.27, 4.19, 7.41], [-7.27, 2.51, 9.83], [-5.81, 3.36, 12.21], [-7.27, 4.25, 14.64], [-7.02, 3.11, 17.19], [-2.91, 1.68, 7.41], [-2.91, -0.0, 9.83], [-1.45, 0.84, 12.21], [-2.93, 1.6, 14.66], [-2.56, -0.8, 17.17], [-4.36, 4.19, 7.41], [-4.36, 2.51, 9.83], [-2.91, 3.36, 12.21], [-4.35, 4.15, 14.52], [-4.67, 1.35, 17.17], [-5.81, 6.71, 7.41], [-5.81, 5.03, 9.83], [-4.36, 5.88, 12.21], [-5.76, 6.77, 14.51], [-5.43, 5.3, 16.86], [-7.27, -5.88, 7.41], [-2.91, 10.07, 9.83], [-8.72, 3.36, 12.21], [-7.27, -5.89, 14.68], [-9.93, 2.39, 17.13], [-1.45, 4.19, 7.41], [-1.45, 2.51, 9.83], [-7.27, -4.2, 12.21], [-1.49, 4.13, 14.62], [-1.59, 1.85, 17.13], [-2.91, 6.71, 7.41], [-2.91, 5.03, 9.83], [-8.72, -1.68, 12.21], [-2.85, 6.69, 14.58], [-3.36, 3.78, 17.1], [-1.45, -0.84, 7.41], [-4.36, 7.55, 9.83], [-2.91, 8.39, 12.21], [-1.37, -0.87, 14.65], [-3.34, 7.01, 17.23], [-6.97, 3.19, 30.99], [-5.77, 4.45, 28.53], [-7.47, 4.87, 27.41], [-6.98, 3.19, 26.28], [-5.78, 4.45, 23.92], [-6.98, 3.18, 21.55], [-7.47, 4.86, 20.43], [-5.78, 4.4, 19.33], [-3.33, 6.96, 30.99], [-9.4, 0.67, 28.53], [-3.83, 8.64, 27.41], [-3.35, 6.97, 26.28], [-9.41, 0.67, 23.92], [-3.38, 6.96, 21.54], [-3.87, 8.63, 20.43], [-9.44, 0.69, 19.35], [-4.06, 4.03, 30.99], [-2.86, 5.29, 28.53], [-4.56, 5.71, 27.41], [-4.08, 4.03, 26.28], [-2.87, 5.28, 23.92], [-4.08, 4.03, 21.55], [-4.57, 5.7, 20.41], [-2.86, 5.29, 19.3], [-4.78, 1.09, 30.99], [-3.59, 2.35, 28.53], [-5.29, 2.77, 27.41], [-4.8, 1.09, 26.28], [-3.6, 2.35, 23.92], [-4.8, 1.09, 21.55], [-5.28, 2.75, 20.43], [-3.56, 2.33, 19.36], [-7.69, 0.25, 30.99], [-6.5, 1.51, 28.53], [-8.19, 1.93, 27.41], [-7.71, 0.25, 26.28], [-6.5, 1.51, 23.92], [-7.72, 0.26, 21.56], [-8.19, 1.93, 20.44], [-6.49, 1.49, 19.3], [-8.42, -2.69, 30.99], [-7.22, -1.43, 28.53], [-8.92, -1.01, 27.41], [-8.44, -2.69, 26.28], [-7.23, -1.43, 23.92], [-8.45, -2.68, 21.56], [-8.95, -1.0, 20.45], [-7.26, -1.4, 19.37], [-1.88, 1.93, 30.99], [-7.95, -4.36, 28.53], [-2.38, 3.61, 27.41], [-1.9, 1.93, 26.28], [-7.96, -4.37, 23.92], [-1.89, 1.93, 21.56], [-2.37, 3.61, 20.45], [-7.95, -4.35, 19.31], [-5.51, -1.85, 30.99], [-4.32, -0.59, 28.53], [-6.01, -0.17, 27.41], [-5.53, -1.85, 26.28], [-4.32, -0.59, 23.92], [-5.53, -1.84, 21.55], [-6.01, -0.16, 20.45], [-4.32, -0.6, 19.29], [-6.24, -4.79, 30.99], [-5.04, -3.52, 28.53], [-6.74, -3.1, 27.41], [-6.26, -4.78, 26.28], [-5.05, -3.53, 23.92], [-6.26, -4.79, 21.56], [-6.75, -3.1, 20.46], [-5.09, -3.54, 19.36], [-9.87, 2.35, 30.99], [-8.68, 3.61, 28.53], [-7.47, -6.04, 27.41], [-9.89, 2.35, 26.28], [-8.68, 3.61, 23.92], [-9.9, 2.35, 21.56], [-7.46, -6.04, 20.45], [-8.69, 3.6, 19.31], [-2.6, -1.01, 30.99], [-1.41, 0.25, 28.53], [-3.11, 0.67, 27.41], [-2.62, -1.01, 26.28], [-1.42, 0.25, 23.92], [-2.64, -1.02, 21.55], [-3.11, 0.65, 20.45], [-1.4, 0.25, 19.35], [-6.24, 6.12, 30.99], [-5.04, 7.39, 28.53], [-3.83, -2.27, 27.41], [-6.26, 6.13, 26.28], [-5.05, 7.38, 23.92], [-6.25, 6.12, 21.53], [-3.85, -2.27, 20.43], [-5.09, 7.37, 19.25]], "relaxed_positions_A": [[-5.81, -3.36, 7.41], [-5.81, -5.04, 9.83], [-4.36, -4.2, 12.21], [-5.86, -3.37, 14.62], [-6.17, -4.81, 17.13], [-7.27, -0.84, 7.41], [-7.27, -2.52, 9.83], [-5.81, -1.68, 12.21], [-7.29, -0.89, 14.58], [-8.2, -2.61, 17.16], [-8.72, 1.68, 7.41], [-8.72, -0.0, 9.83], [-7.27, 0.84, 12.21], [-8.66, 1.69, 14.59], [-8.02, 0.49, 17.07], [-4.36, -0.84, 7.41], [-4.36, -2.52, 9.83], [-2.91, -1.68, 12.21], [-4.35, -0.85, 14.64], [-4.19, -2.91, 16.96], [-5.81, 1.68, 7.41], [-5.81, -0.0, 9.83], [-4.36, 0.84, 12.21], [-5.84, 1.66, 14.62], [-5.93, -1.07, 17.06], [-7.27, 4.19, 7.41], [-7.27, 2.51, 9.83], [-5.81, 3.36, 12.21], [-7.26, 4.24, 14.61], [-7.01, 3.11, 17.15], [-2.91, 1.68, 7.41], [-2.91, -0.0, 9.83], [-1.45, 0.84, 12.21], [-2.93, 1.59, 14.63], [-2.57, -0.8, 17.14], [-4.36, 4.19, 7.41], [-4.36, 2.51, 9.83], [-2.91, 3.36, 12.21], [-4.36, 4.13, 14.49], [-4.66, 1.31, 17.14], [-5.81, 6.71, 7.41], [-5.81, 5.03, 9.83], [-4.36, 5.88, 12.21], [-5.76, 6.76, 14.48], [-5.39, 5.29, 16.85], [-7.27, -5.88, 7.41], [-2.91, 10.07, 9.83], [-8.72, 3.36, 12.21], [-7.27, -5.9, 14.65], [-9.92, 2.38, 17.1], [-1.45, 4.19, 7.41], [-1.45, 2.51, 9.83], [-7.27, -4.2, 12.21], [-1.5, 4.11, 14.59], [-1.58, 1.83, 17.12], [-2.91, 6.71, 7.41], [-2.91, 5.03, 9.83], [-8.72, -1.68, 12.21], [-2.86, 6.67, 14.55], [-3.36, 3.75, 17.08], [-1.45, -0.84, 7.41], [-4.36, 7.55, 9.83], [-2.91, 8.39, 12.21], [-1.36, -0.88, 14.61], [-3.35, 7.04, 17.2], [-6.96, 3.19, 31.02], [-5.76, 4.46, 28.56], [-7.46, 4.88, 27.43], [-6.98, 3.2, 26.31], [-5.77, 4.45, 23.94], [-6.98, 3.2, 21.54], [-7.46, 4.86, 20.39], [-5.77, 4.41, 19.29], [-3.32, 6.97, 31.02], [-9.4, 0.68, 28.56], [-3.83, 8.65, 27.43], [-3.34, 6.97, 26.31], [-9.4, 0.68, 23.94], [-3.37, 6.97, 21.54], [-3.86, 8.64, 20.42], [-9.43, 0.7, 19.33], [-4.05, 4.03, 31.02], [-2.85, 5.29, 28.56], [-4.55, 5.71, 27.43], [-4.07, 4.04, 26.31], [-2.86, 5.29, 23.94], [-4.08, 4.04, 21.54], [-4.57, 5.71, 20.38], [-2.86, 5.31, 19.27], [-4.78, 1.1, 31.02], [-3.58, 2.36, 28.56], [-5.28, 2.78, 27.43], [-4.8, 1.1, 26.31], [-3.59, 2.35, 23.94], [-4.8, 1.1, 21.55], [-5.28, 2.76, 20.4], [-3.55, 2.34, 19.33], [-7.69, 0.26, 31.02], [-6.49, 1.52, 28.56], [-8.19, 1.94, 27.43], [-7.7, 0.26, 26.31], [-6.5, 1.52, 23.94], [-7.72, 0.27, 21.56], [-8.19, 1.94, 20.42], [-6.49, 1.49, 19.27], [-8.41, -2.68, 31.02], [-7.22, -1.42, 28.56], [-8.91, -1.0, 27.43], [-8.43, -2.68, 26.31], [-7.22, -1.42, 23.94], [-8.44, -2.68, 21.55], [-8.94, -0.99, 20.43], [-7.25, -1.39, 19.35], [-1.87, 1.94, 31.02], [-7.94, -4.36, 28.56], [-2.37, 3.62, 27.43], [-1.89, 1.94, 26.31], [-7.95, -4.36, 23.94], [-1.89, 1.94, 21.56], [-2.37, 3.63, 20.43], [-7.95, -4.35, 19.29], [-5.5, -1.84, 31.02], [-4.31, -0.58, 28.56], [-6.01, -0.16, 27.43], [-5.52, -1.84, 26.31], [-4.32, -0.58, 23.94], [-5.52, -1.84, 21.55], [-6.01, -0.16, 20.44], [-4.31, -0.58, 19.28], [-6.23, -4.78, 31.02], [-5.04, -3.52, 28.56], [-6.73, -3.1, 27.43], [-6.25, -4.78, 26.31], [-5.04, -3.52, 23.94], [-6.25, -4.78, 21.55], [-6.75, -3.09, 20.42], [-5.08, -3.54, 19.32], [-9.87, 2.35, 31.02], [-8.67, 3.62, 28.56], [-7.46, -6.04, 27.43], [-9.88, 2.36, 26.31], [-8.68, 3.61, 23.94], [-9.89, 2.36, 21.56], [-7.46, -6.03, 20.43], [-8.69, 3.6, 19.28], [-2.6, -1.0, 31.02], [-1.4, 0.26, 28.56], [-3.1, 0.68, 27.43], [-2.62, -1.0, 26.31], [-1.41, 0.26, 23.94], [-2.63, -1.01, 21.54], [-3.1, 0.66, 20.43], [-1.4, 0.26, 19.33], [-6.23, 6.13, 31.02], [-5.04, 7.39, 28.56], [-3.83, -2.26, 27.43], [-6.25, 6.13, 26.31], [-5.04, 7.39, 23.94], [-6.25, 6.13, 21.53], [-3.84, -2.26, 20.41], [-5.09, 7.38, 19.23]], "largest_force_eV_per_A": 0.011}, "notes_on_the_results": {"warnings": ["The joined cell has rearranged, moving an atom of Au in Au by 1.4 Å, and another search could end elsewhere."]}, "run_times": ["structure search with the learned potential PET-MAD and D3 (161 atoms): 200 s on 16 vCPUs (AMD EPYC).", "r²SCAN+rVV10 relaxation of a slab in our DFT code, 3 runs (65 to 161 atoms): 89 to 453 s each on 16 vCPUs (AMD EPYC).", "r²SCAN+rVV10 single point of a slab in our DFT code (161 atoms): 349 s on 60 vCPUs (AMD EPYC).", "r²SCAN+rVV10 single point of a slab in our DFT code, 2 runs (65 to 96 atoms): 126 to 191 s each on 16 vCPUs (AMD EPYC, Intel Xeon)."]}